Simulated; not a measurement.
{"formula": "Hf2SeS3", "space_group": "P-3m1", "property": "Bader charges", "method": {"name": "r²SCAN+rVV10, with Bader's analysis of the density", "program": "our DFT code", "known_error": "In our tests on over 100 crystals, our DFT code's and VASP's mean charges of an element differed by 0.01 e in the median, and by about 0.3 e at most, in perchlorates, where our DFT code's match a calculation with all the electrons."}, "notes": ["Sites are numbered by element in the order of the structure's list, and are given only where an element's atoms differ by 0.05 e or more.", "A Bader charge is not an oxidation state: in a salt it's usually smaller, and in an alloy it also counts how the atoms share the space.", "Our own script averages the atoms' charges, and gives any maximum of the density on a bond between two like atoms of a non-metal or metalloid to those atoms.", "The values leave out spin–orbit coupling."], "caution": "The crystal's structure or ground state is in some doubt; see the notes after the results.", "structure": {"cell": {"a": 7.316, "c": 5.995}, "sites": [["Hf", "1a", 0, 0, 0], ["Hf", "3e", 0.5, 0, 0], ["Se", "2d", "1/3", "2/3", 0.2693], ["S", "6i", 0.1669, 0.8331, 0.7631]], "relaxed_in": "r²SCAN+rVV10", "starting_structure": "a calculated one from the Alexandria database"}, "values": {"mean_charges_e": {"Hf": 2.2, "Se": -1.01, "S": -1.13}, "charges_of_unlike_sites_e": {"Hf1": 2.25, "Hf2": 2.19}, "mean_basin_volumes_Å3": {"Hf": 12.3, "Se": 30.9, "S": 27.9}}, "ground_state": {"method": "r²SCAN+rVV10", "program": "our DFT code", "energy_above_hull_meV_per_atom": 3, "magnetic_order": "none"}, "notes_on_the_results": {"notes": ["The remaining notes are on the crystal's structure and ground state.", "At its size, the gap in r²SCAN+rVV10 is typically 20 to 40% too narrow, by our tests, and can be under half the real one."]}, "run_times": {"this_property": ["Our DFT code, r²SCAN+rVV10 single point with Bader charges (12 atoms, 175 k-points): 40 s on 4 vCPUs (AMD EPYC)."]}}